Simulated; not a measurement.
{"formula": "GaAlTe3", "space_group": "Cc", "property": "Seebeck coefficient against doping and temperature", "of": {"carriers": "electrons"}, "method": {"name": "Boltzmann equation at a constant relaxation time, on HSE06's bands with spin–orbit coupling, as our own script fitted them to its levels and r²SCAN's", "program": "The DFT code and BoltzTraP2 26.3.1", "known_error": "In our tests on 16 doped crystals with gaps under 1 eV in r²SCAN, it missed 66 measured coefficients by 20 μV/K in the median, and nine in ten by under 70."}, "notes": ["BoltzTraP2 interpolated the bands from 475 k-points that symmetry leaves distinct, and misses further points near the edges by about 2 meV.", "Each mass is that of one parabolic band with as many electrons and the same conductivity or Seebeck coefficient.", "The values without an axis are for grains of all orientations side by side. In so low a symmetry the axes are the conductivity's principal ones, which are found anew at each doping and temperature.", "While one sign of carrier conducts, the coefficient depends on how the relaxation time changes with energy, and not on its length. The second set of values has scattering in proportion to the density of states, which in doped crystals missed measurements by more, nearly always falling short, and sometimes had the wrong sign.", "Doping only moves the Fermi level in the static crystal's bands, which is crude at 10²¹ per cm³. Phonon drag and polarons are left out, and whether the crystal can be so doped or so heated isn't calculated.", "The remaining notes are on the crystal's structure and ground state.", "Without spin–orbit coupling, a narrow gap in r²SCAN+rVV10 of a compound of Sb, Te, Hg or Tl can be too wide as well as too narrow.", "With spin–orbit coupling a gap in r²SCAN+rVV10 is usually too narrow, so it needn't be nearer the real one than the gap without."], "caution": "Some of these results are doubtful; see the notes after them.", "structure": {"cell": {"a": 7.243, "b": 12.686, "c": 7.218, "beta": 108.55}, "sites": [["Ga", "4a", 0, 0.2505, 0], ["Al", "4a", 0.0284, 0.0866, 0.5042], ["Te", "4a", 0.3623, 0.4225, 0.6183], ["Te", "4a", 0.3894, 0.2375, 0.1119], ["Te", "4a", 0.3994, 0.083, 0.6456]], "relaxed_in": "r²SCAN+rVV10", "starting_structure": "a calculated one, made by putting other elements into a structure from the Materials Project or the Crystallography Open Database and relaxing it with the learned potential PET-OMat"}, "values": {"net_doping_per_cm3": [1e+18, 1e+19, 1e+20, 1e+21], "seebeck_coefficient_microvolt_per_K": {"300 K": [-384, -195, -66, -30], "600 K": [-483, -289, -126, -60], "900 K": [-550, -355, -180, -86]}, "seebeck_coefficient_with_scattering_by_density_of_states_microvolt_per_K": {"300 K": [-329, -145, -27, 12], "600 K": [-416, -223, -61, 18], "900 K": [-470, -275, -96, 12]}, "seebeck_coefficient_by_axis_microvolt_per_K": {"best conducting": {"300 K": [-390, -201, -71, -28], "600 K": [-490, -296, -132, -55], "900 K": [-557, -361, -184, -80]}, "second": {"300 K": [-376, -189, -61, -33], "600 K": [-474, -281, -120, -64], "900 K": [-543, -349, -176, -91]}, "third": {"300 K": [-377, -189, -60, -34], "600 K": [-474, -280, -118, -67], "900 K": [-543, -348, -176, -97]}}, "conductivity_over_relaxation_time_1e18_per_ohm_m_s": {"300 K": [0.1, 1.0, 9.1, 49], "600 K": [0.096, 0.95, 8.5, 48], "900 K": [0.085, 0.84, 7.6, 46]}, "conductivity_over_relaxation_time_by_axis_1e18_per_ohm_m_s": {"best conducting": {"300 K": [0.15, 1.6, 15, 82], "600 K": [0.15, 1.5, 14, 80], "900 K": [0.14, 1.4, 13, 76]}, "second": {"300 K": [0.088, 0.85, 6.8, 34], "600 K": [0.076, 0.74, 6.3, 34], "900 K": [0.064, 0.63, 5.6, 33]}, "third": {"300 K": [0.073, 0.71, 5.7, 30], "600 K": [0.063, 0.62, 5.2, 29], "900 K": [0.053, 0.52, 4.6, 28]}}, "undoped_seebeck_coefficient_microvolt_per_K": {"600 K": -363, "900 K": -303}, "undoped_seebeck_coefficient_with_scattering_by_density_of_states_microvolt_per_K": {"600 K": -594, "900 K": -481}, "undoped_seebeck_coefficient_by_axis_microvolt_per_K": {"best conducting": {"600 K": -198, "900 K": -256}, "second": {"600 K": -682, "900 K": -410}, "third": {"600 K": -364, "900 K": -281}}, "undoped_conductivity_over_relaxation_time_1e18_per_ohm_m_s": {"600 K": 2.9e-05, "900 K": 0.003}, "undoped_conductivity_over_relaxation_time_by_axis_1e18_per_ohm_m_s": {"best conducting": {"600 K": 4.5e-05, "900 K": 0.0046}, "second": {"600 K": 2.3e-05, "900 K": 0.0025}, "third": {"600 K": 1.9e-05, "900 K": 0.0019}}, "undoped_carriers_of_each_sign_per_cm3": {"600 K": 200000000000000.0, "900 K": 2.4e+16}, "fermi_level_above_the_conduction_band_bottom_eV": {"300 K": [-0.05, 0.02, 0.16, 0.48], "600 K": [-0.16, -0.03, 0.14, 0.46], "900 K": [-0.3, -0.11, 0.1, 0.43]}, "conductivity_mass_in_electron_masses": {"300 K": [0.27, 0.27, 0.31, 0.58], "600 K": [0.29, 0.3, 0.33, 0.59], "900 K": [0.33, 0.34, 0.37, 0.62]}, "seebeck_mass_in_electron_masses": {"300 K": [0.42, 0.43, 0.49, 1.0], "600 K": [0.46, 0.47, 0.52, 1.0], "900 K": [0.52, 0.53, 0.58, 1.0]}, "highest_power_factor_over_relaxation_time_1e10_W_per_m_K2_s": {"300 K": 4.5, "600 K": 17, "900 K": 34}, "doping_at_that_power_factor_per_cm3": {"300 K": 1e+21, "600 K": 1e+21, "900 K": 1e+21}, "seebeck_coefficient_at_that_power_factor_microvolt_per_K": {"300 K": -30, "600 K": -60, "900 K": -86}, "with_a_coefficient_of_at_least_100_microvolt_per_K": {"highest_power_factor_over_relaxation_time_1e10_W_per_m_K2_s": {"300 K": 4.4, "600 K": 14, "900 K": 31}, "doping_at_that_power_factor_per_cm3": {"300 K": 3e+19, "600 K": 1e+20, "900 K": 6e+20}, "seebeck_coefficient_at_that_power_factor_microvolt_per_K": {"300 K": -124, "600 K": -109, "900 K": -100}}, "gap_of_these_bands_eV": 1.23}, "ground_state": {"method": "r²SCAN+rVV10", "program": "dft", "energy_above_hull_meV_per_atom": 2, "magnetic_order": "none"}, "notes_on_the_results": {"notes": ["The bands are r²SCAN's, corrected by a fit to HSE06's own levels at 38 k-points. Near the edges the fit misses a point that is left out of it by about 3 meV, on average.", "The bands have a gap of 1.23 eV, against a gap of 0.86 eV in r²SCAN with spin–orbit coupling.", "Within 0.3 eV of their bottom, the conduction bands have minima at a point near k = (0.37, 1, −0.33) (2 valleys). Here k is in the reciprocal axes of the conventional cell. Valleys with a barrier of under 15 meV between them count as one.", "The undoped values hang on the gap, and the coefficient above all on the assumption that electrons and holes have the same relaxation time. At 600 and 900 K they hold only for a perfect crystal, since a real one's defects can outnumber so few carriers. At 600 K the coefficient can be tens of μV/K off, since the sums count no state over 18 kT from the Fermi level. At 300 K the gap is too wide for the sums to give them.", "The highest power factor is sought among the dopings of 10¹⁷ to 10²¹ per cm³ that give the coefficient the carriers' own sign, and leave the Fermi level within 0.5 eV of the gap. At 300, 600 and 900 K it is still rising at one of those limits. At 300, 600 and 900 K its coefficient is under 100 μV/K in size, so the carriers' own conduction of heat would leave a poor thermoelectric."]}, "run_times": {"this_property": ["r²SCAN single point, 2 runs (10 atoms): 13 s (36 k-points) and 28 s (5×5×5 k-mesh) on 4 vCPUs.", "r²SCAN single point with band energies (10 atoms, 36 k-points, bands at 79 k-points): 13 s on 16 vCPUs (AMD EPYC).", "r²SCAN single point with band energies, 3 runs (10 atoms, 36 k-points): from 18 s (bands at 10 k-points) to 29 s (bands at 45 k-points) on 4 vCPUs (AMD EPYC), summing to 69 s.", "r²SCAN+SOC single point with band energies, 10 runs (10 atoms, 36 k-points): from 9 s (bands at 4 k-points) to 2.9 min (bands at 82 k-points) on 16 vCPUs, summing to 9.1 min.", "Gaussian-process model of a hybrid's correction to the bands, 3 runs: 2 to 3 s each on 4 vCPUs (AMD EPYC), summing to 7 s.", "HSE06+SOC single point with band energies, 2 runs (10 atoms, 18 k-points, light settings): 3.9 min (bands at 18 k-points) and 4.0 min (bands at 12 k-points) on 16 vCPUs (Intel Xeon).", "BoltzTraP2, band interpolation and Boltzmann transport (10 atoms, 16 bands, 475 irreducible k-points): 27 s on 4 vCPUs (AMD EPYC).", "BoltzTraP2, band interpolation and search for valleys (10 atoms, 16 bands, 475 irreducible k-points): 19 s on 4 vCPUs (AMD EPYC).", "Together these used 4.8 vCPU-hours."]}}